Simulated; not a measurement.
{"material": "NbPt₂ on β-Ga₂O₃(001)", "family": "contacts to zinc oxide and gallium oxide", "design": {"semiconductor": "beta-Ga2O3", "face": "(001)", "contact": "NbPt2"}, "name": "NbPt₂ on β-Ga₂O₃(001)", "semiconductor": "beta-Ga2O3", "semiconductor_face": "(001)", "contact": "NbPt2", "contact_structure": "relaxed from COD 1523673", "contact_space_group": "Immm", "spin": "none, so any magnetic order is left out", "terminating_element": null, "segregated_element": null, "method": "Periodic cells of alternating semiconductor and contact, each with two interfaces and its own orientation of the contact, which takes the strain. The learned potential PET-MAD chose each cell's endings and arrangement. The DFT code then relaxed all but the semiconductor's middle in r²SCAN (PAW, 480 eV). A barrier joins r²SCAN's Fermi level to the bulk's HSE06 band edges through the electrostatic potential in that middle. It and the interface energy are means of the cell's two interfaces. The interface energy is against the bulk semiconductor and the strained contact, whose strain energy is the learned potential's, at the chemical potentials given, which are in the middle of any range that is left free, and against the pure element for any added atoms. That with no reservoir has each cell at the potentials that favour it least, of those that the two crystals allow. A relaxation has settled once its forces are under 0.12 eV/Å and the next step promises under 0.03 eV, or once they are under 0.35 eV/Å and two steps have gained under 0.03 eV.", "check_against_measurements": {"summary": "This method failed its comparison with measurements on such contacts. Against published electron barriers of 28 contacts on ZnO and β-Ga₂O₃, it was 0.57 eV off (root mean square), and 0.28 eV too low on average. The difference between two contacts was 0.75 eV off, which is worse than the 0.25 eV of predicting none, as it makes barriers vary with the metal far more than measured ones do. Compounds and interface energies are unchecked. That comparison came before the search was made to favour stoichiometric faces, and a rerun of most of its cases was still worse than predicting none. The calculated gaps of ZnO and β-Ga₂O₃ are only 2.50 and 4.19 eV, against a measured 3.35 (as quoted in Allen's thesis, University of Canterbury, 2008) and 4.88 (as quoted by Mock et al., Physical Review B 96, 245205, 2017), so hole barriers are probably too low. So these values are this method's, and aren't known to be a real contact's.", "properties": {}}, "notes": ["with one cell, the barrier is that of the arrangement found, and another search could give a different one", "every interface is clean and at 0 K; the search lets the outer 3 to 4 Å of each crystal mix, which for a reactive metal can take up most or all of the contact, as that may be only 11 Å thick", "the search is short and can miss the lowest arrangement, and the barriers have no image lowering or band bending", "the k-mesh is shifted to leave out the zone's centre, so states at a band's very edge aren't sampled; a negative barrier means that the Fermi level lies in the band, and its size is rough", "in choosing the cells, any more or less O than a stoichiometric face has was priced at whichever end of the semiconductor's range of chemical potentials favours it least"], "caution": "Some of these results are doubtful; see the notes after them.", "electron_barrier_eV": 0.72, "hole_barrier_eV": 3.47, "hse06_band_gap_eV": 4.19, "interface_energy_J_per_m2": 1.66, "interface_energy_with_no_reservoir_J_per_m2": 2.0, "values_are": "means over the cells", "cells_without_a_result": 0, "barrier_standard_error_eV": 0.27, "barrier_standard_error_is": "from the 0.27 eV by which such a contact's cells usually scatter", "chemical_potentials_against_the_elements_eV": {"Ga": -2.61, "O": -1.74, "Nb": -1.16, "Pt": -0.58}, "cells": [{"contact_face": "(101)", "contact_strains_percent": [2.9, 1.6], "area_angstrom2": 55.9, "formula": "Ga48Nb17O72Pt30", "electron_barrier_eV": 0.72, "hole_barrier_eV": 3.47, "interface_energy_J_per_m2": 1.66, "rough_electron_barriers_at_the_semiconductors_upper_and_lower_faces_from_the_field_in_its_middle_eV": [0.6, 0.84], "k_mesh": [4, 4, 1], "largest_force_eV_per_angstrom": 0.098, "relaxation_settled": true, "thickest_mixed_layer_angstrom": 0.8, "contact_atoms": 47, "contact_atoms_over_3.6_angstrom_from_the_semiconductors": 27, "structure_from_the_learned_potential": {"lattice_angstrom": [[4.557, 6.128, 0.0], [-4.557, 6.128, 0.0], [-2.19, -0.946, 37.142]], "species": ["Nb", "Nb", "Nb", "Pt", "Pt", "Pt", "Pt", "Pt", "Pt", "Ga", "Nb", "Nb", "O", "O", "O", "Ga", "Ga", "O", "O", "O", "Ga", "Ga", "Ga", "O", "O", "O", "O", "O", "O", "Ga", "Ga", "Ga", "O", "O", "O", "Ga", "Ga", "Ga", "O", "O", "O", "O", "O", "O", "Ga", "Ga", "Ga", "O", "O", "O", "Ga", "Ga", "Ga", "O", "O", "O", "O", "O", "O", "Ga", "Ga", "Ga", "O", "O", "O", "Ga", "Ga", "Ga", "O", "O", "O", "O", "O", "O", "Ga", "Ga", "Ga", "O", "O", "O", "Ga", "Ga", "Ga", "O", "O", "O", "O", "O", "O", "Ga", "Ga", "Ga", "O", "O", "O", "Ga", "Ga", "Ga", "O", "O", "O", "O", "O", "O", "Ga", "Ga", "Ga", "O", "O", "O", "Ga", "Ga", "Ga", "O", "O", "O", "O", "O", "O", "Ga", "Ga", "Ga", "O", "O", "O", "Ga", "Ga", "O", "O", "O", "Nb", "Ga", "Nb", "Nb", "Pt", "Pt", "Pt", "Pt", "Pt", "Pt", "Nb", "Nb", "Nb", "Pt", "Pt", "Pt", "Pt", "Pt", "Pt", "Nb", "Nb", "Nb", "Pt", "Pt", "Pt", "Pt", "Pt", "Pt", "Nb", "Nb", "Nb", "Pt", "Pt", "Pt", "Pt", "Pt", "Pt"], "cartesian_positions_angstrom": [[1.158, 5.152, -14.569], [-3.4, 7.205, -14.546], [1.109, 9.262, -14.457], [-0.631, 11.29, -13.655], [-0.823, 7.313, -13.628], [-0.73, 2.993, -13.532], [1.87, 7.227, -12.954], [1.978, 3.224, -12.8], [-2.818, 4.645, -12.36], [-0.242, 5.286, -12.253], [0.02, 0.923, -11.864], [0.016, 8.618, -11.454], [3.191, 6.348, -10.695], [-3.133, 6.449, -10.67], [-0.026, 6.367, -10.674], [-1.704, 3.492, -10.385], [1.588, 3.416, -10.388], [-0.094, 2.416, -10.154], [-1.401, 8.462, -10.07], [1.442, 8.408, -10.047], [1.55, 6.562, -9.484], [-1.528, 6.614, -9.423], [-0.016, 0.45, -9.182], [1.54, 4.664, -8.975], [-1.562, 4.698, -8.914], [0.011, 10.895, -8.717], [0.011, 6.707, -8.109], [-2.984, 6.841, -8.094], [2.96, 6.795, -8.086], [3.095, 4.792, -7.443], [-3.084, 4.8, -7.44], [-0.011, 4.815, -7.461], [-0.01, 2.904, -7.232], [-1.496, 9.032, -7.168], [1.502, 9.038, -7.154], [0.005, 8.05, -6.806], [3.022, 8.12, -6.765], [1.527, 2.016, -6.757], [-1.533, 5.142, -6.306], [0.0, 11.389, -6.23], [1.53, 5.11, -6.321], [3.038, 7.615, -5.03], [0.0, 7.589, -5.042], [-3.04, 7.624, -5.028], [-1.519, 4.751, -4.484], [0.0, 10.878, -4.484], [1.519, 4.751, -4.484], [-1.519, 9.885, -4.196], [0.0, 3.757, -4.196], [1.519, 9.885, -4.196], [-1.519, 7.976, -3.866], [0.0, 1.848, -3.866], [1.519, 7.976, -3.866], [-1.519, 6.085, -3.178], [0.0, 12.213, -3.178], [1.519, 6.085, -3.178], [3.038, 8.141, -2.462], [0.0, 8.141, -2.462], [-3.038, 8.141, -2.462], [3.038, 6.251, -1.775], [0.0, 6.251, -1.775], [-3.038, 6.251, -1.775], [3.038, 4.341, -1.445], [0.0, 4.341, -1.445], [-3.038, 4.341, -1.445], [-1.519, 3.348, -1.156], [0.0, 9.476, -1.156], [1.519, 3.348, -1.156], [-1.519, 6.604, -0.616], [0.0, 0.476, -0.616], [1.519, 6.604, -0.616], [-1.519, 2.88, 0.616], [0.0, 9.008, 0.616], [1.519, 2.88, 0.616], [-1.519, 6.136, 1.156], [0.0, 0.008, 1.156], [1.519, 6.136, 1.156], [3.038, 5.143, 1.445], [0.0, 5.143, 1.445], [-3.038, 5.143, 1.445], [-1.519, 9.361, 1.775], [0.0, 3.233, 1.775], [1.519, 9.361, 1.775], [-1.519, 7.471, 2.462], [0.0, 1.343, 2.462], [1.519, 7.471, 2.462], [-1.519, 3.399, 3.178], [0.0, 9.527, 3.178], [1.519, 3.399, 3.178], [3.038, 7.636, 3.866], [0.0, 7.636, 3.866], [-3.038, 7.636, 3.866], [3.038, 5.727, 4.196], [0.0, 5.727, 4.196], [-3.038, 5.727, 4.196], [-1.519, 4.734, 4.484], [0.0, 10.861, 4.484], [1.519, 4.734, 4.484], [-1.518, 8.02, 5.045], [-0.003, 1.868, 5.031], [1.523, 7.992, 5.032], [-1.524, 4.231, 6.23], [0.011, 10.472, 6.313], [1.511, 4.36, 6.317], [1.528, 7.484, 6.764], [0.004, 1.373, 6.769], [-1.515, 7.55, 6.805], [-3.029, 6.588, 7.159], [-0.005, 6.582, 7.16], [3.049, 6.572, 7.249], [3.046, 4.664, 7.471], [-0.056, 4.692, 7.426], [-2.997, 4.695, 7.438], [0.045, 2.7, 8.083], [1.494, 8.785, 8.102], [-1.516, 8.889, 8.123], [-1.529, 4.779, 8.703], [0.062, 10.884, 8.943], [1.541, 4.801, 8.962], [-1.518, 3.006, 9.258], [1.494, 2.857, 9.408], [0.053, 8.974, 9.439], [-2.948, 7.183, 10.054], [-0.096, 7.142, 10.045], [3.183, 7.016, 10.266], [1.488, 6.112, 10.334], [-4.323, 5.937, 10.434], [-0.148, 3.167, 10.615], [1.674, 9.112, 10.694], [-1.476, 9.171, 10.729], [-1.527, 7.026, 11.494], [0.439, 4.245, 12.025], [2.904, 8.339, 12.058], [-1.328, 10.278, 12.421], [-3.197, 4.92, 12.473], [1.114, 6.421, 12.867], [1.098, 2.062, 13.099], [-0.75, 8.209, 13.779], [3.725, 6.367, 13.81], [-1.036, 4.165, 13.93], [-2.644, 6.224, 14.723], [1.835, 8.294, 14.755], [1.846, 4.206, 14.743], [0.002, 2.177, 15.686], [0.026, 6.215, 15.598], [0.028, 10.352, 15.492], [-1.852, 8.282, 16.452], [2.698, 6.258, 16.466], [-1.911, 4.223, 16.532], [0.874, 8.298, 17.352], [-3.695, 6.25, 17.388], [0.892, 4.207, 17.345], [-0.946, 2.172, 18.279], [-0.933, 6.255, 18.237], [-0.917, 10.336, 18.199], [-2.806, 8.292, 19.084], [1.748, 6.253, 19.083], [-2.833, 4.2, 19.159], [-0.063, 8.296, 19.984], [-0.071, 0.117, 20.012], [-0.061, 4.217, 19.971], [2.658, 8.291, 20.911], [-1.883, 6.258, 20.871], [2.704, 4.198, 20.836], [0.783, 2.208, 21.713], [0.819, 6.23, 21.691], [0.776, 10.32, 21.838]]}, "structure_relaxed_in_r2scan": {"lattice_angstrom": [[4.557, 6.128, 0.0], [-4.557, 6.128, 0.0], [-2.223, -1.045, 37.053]], "species": ["Nb", "Nb", "Nb", "Pt", "Pt", "Pt", "Pt", "Pt", "Pt", "Ga", "Nb", "Nb", "O", "O", "O", "Ga", "Ga", "O", "O", "O", "Ga", "Ga", "Ga", "O", "O", "O", "O", "O", "O", "Ga", "Ga", "Ga", "O", "O", "O", "Ga", "Ga", "Ga", "O", "O", "O", "O", "O", "O", "Ga", "Ga", "Ga", "O", "O", "O", "Ga", "Ga", "Ga", "O", "O", "O", "O", "O", "O", "Ga", "Ga", "Ga", "O", "O", "O", "Ga", "Ga", "Ga", "O", "O", "O", "O", "O", "O", "Ga", "Ga", "Ga", "O", "O", "O", "Ga", "Ga", "Ga", "O", "O", "O", "O", "O", "O", "Ga", "Ga", "Ga", "O", "O", "O", "Ga", "Ga", "Ga", "O", "O", "O", "O", "O", "O", "Ga", "Ga", "Ga", "O", "O", "O", "Ga", "Ga", "Ga", "O", "O", "O", "O", "O", "O", "Ga", "Ga", "Ga", "O", "O", "O", "Ga", "Ga", "O", "O", "O", "Nb", "Ga", "Nb", "Nb", "Pt", "Pt", "Pt", "Pt", "Pt", "Pt", "Nb", "Nb", "Nb", "Pt", "Pt", "Pt", "Pt", "Pt", "Pt", "Nb", "Nb", "Nb", "Pt", "Pt", "Pt", "Pt", "Pt", "Pt", "Nb", "Nb", "Nb", "Pt", "Pt", "Pt", "Pt", "Pt", "Pt"], "cartesian_positions_angstrom": [[1.162, 5.171, -14.541], [-3.404, 7.229, -14.506], [1.135, 9.271, -14.447], [-0.622, 11.295, -13.634], [-0.779, 7.34, -13.63], [-0.724, 3.037, -13.53], [1.941, 7.23, -12.911], [2.026, 3.231, -12.774], [-2.803, 4.642, -12.335], [-0.256, 5.293, -12.258], [0.048, 0.982, -11.904], [-0.019, 8.641, -11.448], [3.204, 6.373, -10.662], [-3.142, 6.43, -10.653], [-0.019, 6.382, -10.678], [-1.701, 3.488, -10.369], [1.624, 3.433, -10.378], [-0.068, 2.452, -10.146], [-1.395, 8.453, -10.008], [1.437, 8.425, -10.039], [1.575, 6.575, -9.51], [-1.536, 6.612, -9.437], [-0.018, 0.416, -9.224], [1.55, 4.679, -8.933], [-1.556, 4.703, -8.882], [0.008, 10.878, -8.691], [0.01, 6.713, -8.098], [-3.0, 6.831, -8.082], [2.975, 6.798, -8.069], [3.084, 4.808, -7.442], [-3.079, 4.815, -7.436], [-0.006, 4.834, -7.471], [-0.007, 2.928, -7.178], [-1.502, 9.05, -7.108], [1.505, 9.055, -7.102], [0.004, 8.056, -6.818], [3.026, 8.121, -6.77], [1.524, 2.008, -6.764], [-1.528, 5.159, -6.284], [-0.0, 11.394, -6.214], [1.525, 5.132, -6.295], [3.039, 7.632, -5.014], [0.001, 7.611, -5.028], [-3.04, 7.636, -5.013], [-1.519, 4.751, -4.484], [0.0, 10.878, -4.484], [1.519, 4.751, -4.484], [-1.519, 9.885, -4.196], [0.0, 3.757, -4.196], [1.519, 9.885, -4.196], [-1.519, 7.976, -3.866], [0.0, 1.848, -3.866], [1.519, 7.976, -3.866], [-1.519, 6.085, -3.178], [0.0, 12.213, -3.178], [1.519, 6.085, -3.178], [3.038, 8.141, -2.462], [0.0, 8.141, -2.462], [-3.038, 8.141, -2.462], [3.038, 6.251, -1.775], [0.0, 6.251, -1.775], [-3.038, 6.251, -1.775], [3.038, 4.341, -1.445], [0.0, 4.341, -1.445], [-3.038, 4.341, -1.445], [-1.519, 3.348, -1.156], [0.0, 9.476, -1.156], [1.519, 3.348, -1.156], [-1.519, 6.604, -0.616], [0.0, 0.476, -0.616], [1.519, 6.604, -0.616], [-1.519, 2.88, 0.616], [0.0, 9.008, 0.616], [1.519, 2.88, 0.616], [-1.519, 6.136, 1.156], [0.0, 0.008, 1.156], [1.519, 6.136, 1.156], [3.038, 5.143, 1.445], [0.0, 5.143, 1.445], [-3.038, 5.143, 1.445], [-1.519, 9.361, 1.775], [0.0, 3.233, 1.775], [1.519, 9.361, 1.775], [-1.519, 7.471, 2.462], [0.0, 1.343, 2.462], [1.519, 7.471, 2.462], [-1.519, 3.399, 3.178], [0.0, 9.527, 3.178], [1.519, 3.399, 3.178], [3.038, 7.636, 3.866], [0.0, 7.636, 3.866], [-3.038, 7.636, 3.866], [3.038, 5.727, 4.196], [0.0, 5.727, 4.196], [-3.038, 5.727, 4.196], [-1.519, 4.734, 4.484], [0.0, 10.861, 4.484], [1.519, 4.734, 4.484], [-1.518, 8.006, 5.03], [-0.003, 1.86, 5.013], [1.525, 7.983, 5.016], [-1.519, 4.234, 6.216], [0.011, 10.463, 6.291], [1.521, 4.357, 6.297], [1.532, 7.503, 6.773], [0.006, 1.394, 6.774], [-1.514, 7.563, 6.818], [-3.029, 6.586, 7.1], [-0.001, 6.583, 7.105], [3.054, 6.571, 7.197], [3.054, 4.667, 7.483], [-0.04, 4.697, 7.428], [-2.998, 4.697, 7.431], [0.04, 2.721, 8.068], [1.512, 8.803, 8.097], [-1.515, 8.905, 8.111], [-1.524, 4.809, 8.675], [0.067, 10.896, 8.9], [1.539, 4.824, 8.925], [-1.511, 3.056, 9.282], [1.504, 2.878, 9.419], [0.079, 8.997, 9.471], [-2.951, 7.204, 10.015], [-0.101, 7.17, 10.01], [3.183, 6.997, 10.27], [1.454, 6.116, 10.348], [-4.304, 5.953, 10.413], [-0.111, 3.201, 10.573], [1.707, 9.134, 10.687], [-1.454, 9.2, 10.727], [-1.528, 7.021, 11.481], [0.394, 4.228, 12.048], [2.947, 8.267, 12.066], [-1.257, 10.219, 12.493], [-3.122, 4.943, 12.395], [1.09, 6.382, 12.826], [1.066, 2.052, 13.116], [-0.796, 8.073, 13.792], [3.725, 6.34, 13.783], [-1.088, 4.073, 13.958], [-2.683, 6.119, 14.742], [1.816, 8.205, 14.737], [1.822, 4.135, 14.752], [-0.04, 2.095, 15.707], [0.004, 6.118, 15.6], [-0.041, 10.28, 15.499], [-1.876, 8.213, 16.447], [2.664, 6.174, 16.467], [-1.951, 4.14, 16.54], [0.826, 8.236, 17.328], [-3.737, 6.163, 17.359], [0.863, 4.102, 17.366], [-0.992, 2.085, 18.266], [-0.962, 6.183, 18.22], [-0.956, 10.248, 18.191], [-2.831, 8.205, 19.038], [1.721, 6.168, 19.044], [-2.866, 4.142, 19.124], [-0.075, 8.206, 19.934], [-0.111, 0.036, 19.966], [-0.111, 4.15, 19.922], [2.621, 8.232, 20.859], [-1.928, 6.18, 20.815], [2.669, 4.097, 20.796], [0.749, 2.133, 21.661], [0.806, 6.156, 21.615], [0.728, 10.256, 21.794]]}}], "notes_on_the_results": {"notes": ["the search could add or remove atoms at the chemical potentials given, as if from a reservoir, and the interface energy includes what that gained; had the two crystals been their only source, with pure elements left over, the same cells would give 2.00 J/m², or less if those elements reacted in turn", "the valence edge is the highest level on the k-mesh, without spin–orbit coupling, so the gap and the hole barrier may be a little over this method's converged values"]}, "run_times": ["structure search with the learned potential PET-MAD (167 atoms): 797 s on 16 vCPUs (AMD EPYC).", "r²SCAN relaxation (167 atoms): 821 s on 16 vCPUs (Intel Xeon).", "r²SCAN single point (167 atoms): 1,257 s on 16 vCPUs (Intel Xeon)."]}